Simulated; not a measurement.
{"formula": "NH4Fe(HCO2)Cl2", "space_group": "C2/c", "property": "band gap", "method": {"name": "HSE06, without phonons or spin–orbit coupling", "program": "dft", "known_error": "In our tests on 44 magnetic insulators of 3d metals, HSE06 missed the measured gap, mostly an edge of absorption, by 0.7 eV on average, and was usually too wide."}, "notes": ["Excitations within a partly filled d shell can absorb light far below this gap.", "The remaining notes are on the crystal's structure and ground state.", "r²SCAN+U+rVV10 can choose the wrong magnetic order, or give one to a crystal that really has none."], "caution": "The crystal's structure or ground state is in some doubt; see the notes after the results.", "structure": {"cell": {"a": 7.842, "b": 11.04, "c": 6.912, "beta": 108.2}, "sites": [["N", "4e", 0, 0.3291, 0.25], ["H", "4e", 0, 0.6693, 0.25], ["H", "8f", 0.0182, 0.2757, 0.3779], ["H", "8f", 0.1089, 0.3843, 0.2675], ["Fe", "4a", 0, 0, 0], ["C", "4e", 0, 0.7686, 0.25], ["O", "8f", 0.0071, 0.1799, 0.59], ["Cl", "8f", 0.2326, 0.0466, 0.3324]], "relaxed_in": "r²SCAN+U+rVV10 (U = 2.5 eV on Fe)", "starting_structure": "a measured one from the Crystallography Open Database"}, "values": {"band_gap_eV": 3.68, "gap_type": "direct", "valence_top_at": "Γ", "conduction_bottom_at": "Γ", "least_direct_gap_eV": 3.68, "sizes_of_the_largest_moments_within_atomic_spheres_μB": {"Fe": 3.44}}, "ground_state": {"method": "r²SCAN+U+rVV10", "program": "dft", "energy_above_hull_meV_per_atom": 47, "band_gap_eV": 3.12, "magnetic_order": "ferromagnetic", "kind_of_order_is_decided_in_this_method": false}, "notes_on_the_results": {"notes": ["Both edges belong to the minority spin.", "The remaining notes are on the crystal's structure and ground state.", "The magnetic order is undecided, since the lowest states are too close to rank with confidence."]}, "run_times": {"this_property": ["HSE06 single point with band energies (24 atoms, 3×3×3 k-mesh, bands at 5 k-points, spin-polarised): 53 s on 16 vCPUs (AMD EPYC)."]}}